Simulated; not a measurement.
{"formula": "CsPbI2Br", "space_group": "Pnma", "property": "the gap and the moments in HISS, a hybrid with two range separations", "method": {"name": "a middle-range hybrid, starting from the crystal as relaxed in r²SCAN+rVV10", "program": "dft", "run_in": "HISS", "in_general": "HISS has exact exchange only at middle range (Lucero et al., 2012). Spin–orbit coupling and zero-point motion are left out. Allowing for those, in our tests it usually beat HSE06 in main-group semiconductors above 1.5 eV (tetrahedral ones mostly within 0.3), copper and silver halides, and wide-gap ionic crystals, though there it stays too narrow. Narrower gaps were too wide, and transition-metal oxides' by up to 3 eV. The DFT code gives the levels and the moments, and our own scripts find the band edges among them.", "caveats": ["Spin–orbit coupling, which is left out, may narrow this gap. In our tests on 186 insulators with lead, pooled over methods from PBE and r²SCAN to hybrids and G₀W₀, it took 0.3 eV off the gap in the median, and up to 1.4.", "The authors of HISS fitted its three parameters partly to the band gaps of a small set of solids, and this crystal may have been among them.", "The real perovskite has I and Br mixed. This is an ordered model of it."]}, "notes": ["The DFT code calculated the crystal as relaxed in r²SCAN+rVV10, with no atom moved, in HISS, which has exact exchange only at middle range, on PBE: at most 36%, where two electrons are 0.8 Å apart, and none where they meet or are far apart."], "structure": {"cell": {"a": 8.96, "b": 11.59, "c": 8.555}, "sites": [["Cs", "4c", 0.0803, 0.25, 0.5038], ["Pb", "4a", 0, 0, 0], ["I", "8d", 0.2025, 0.5485, 0.6979], ["Br", "4c", 0.4802, 0.25, 0.5877]], "relaxed_in": "r²SCAN+rVV10", "starting_structure": "a guess, made by putting Br on a third of the I sites of the black orthorhombic CsPbI3 from the Crystallography Open Database"}, "values": {"band_gap_by_HISS_in_eV": 2.55, "excess_of_the_least_direct_gap_over_the_band_gap_by_HISS_in_eV": 0}, "notes_on_the_results": {"notes": ["Band gap (HISS): 2.55 eV, direct, at Γ. Spin–orbit coupling, which is left out, may narrow this gap. In our tests on 186 insulators with lead, pooled over methods from PBE and r²SCAN to hybrids and G₀W₀, it took 0.3 eV off the gap in the median, and up to 1.4. r²SCAN+rVV10's own gap is 2.13 eV, and direct."]}, "run_times": {"this_calculation": ["HISS single point with band energies (20 atoms, 12 k-points, bands at 2 k-points): 5.3 min on 32 vCPUs (Intel Xeon)."]}}